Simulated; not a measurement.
{"formula": "Zr4IrCu", "space_group": "Cmmm", "property": "Mössbauer parameters", "of": {"nucleus": "193Ir"}, "method": {"name": "r²SCAN", "program": "dft", "known_error": "These runs use's own PAW data, which differ from the ground state's."}, "notes": ["Spin–orbit coupling is left out, which can move the gradients at and beside Ir. In our tests it moved some heavy elements' by next to nothing, and Bi's in Bi₂Se₃ by over half."], "structure": {"cell": {"a": 4.65, "b": 10.735, "c": 4.645}, "sites": [["Zr", "4i", 0, 0.3469, 0], ["Zr", "4j", 0, 0.153, 0.5], ["Ir", "2a", 0, 0, 0], ["Cu", "2c", 0.5, 0, 0.5]], "relaxed_in": "r²SCAN", "starting_structure": "a calculated one from the Open Quantum Materials Database"}, "values": {"sites": {"Ir": {"isomer_shift_mm_per_s": 2.18, "quadrupole_splitting_mm_per_s": -1.3, "Vzz_1e21_V_per_m2": -7.76, "asymmetry": 0.72, "Vzz_axis": "along b"}}}, "ground_state": {"method": "r²SCAN", "program": "dft", "energy_above_hull_meV_per_atom": 25, "magnetic_order": "none"}, "notes_on_the_results": {"notes": ["The parameters are for atoms at rest. Velocities are for the γ ray of 73 keV. The splitting has the sign of eQVzz, for the ground level's tabulated quadrupole moment Q of +751 mb (Stone, IAEA, INDC(NDS)-0833, 2021).", "By Löwdin's projections in the DFT code, Ir's d orbitals hold 8.03 electrons, and dxy + dx²−y² − (dxz + dyz)/2 − dz² is +0.10, with z along the axis of Vzz. These counts move charge from anions to cations, so they compare only between sites with like neighbours, and to about 0.03 electron. A positive imbalance makes Vzz more positive, but uneven p orbitals, which aren't counted, often outweigh it.", "The isomer shift is against Ir metal, from the density at the nucleus by a straight line that is fitted to the measured shifts of 7 sites. So few sites make the known error itself unsure, and five of them are complex ions, which we calculated in salts of our own choice.", "The remaining notes are on the crystal's structure and ground state.", "Another structure of this formula, one from Alexandria in space group I422, lies 5 meV per atom below the crystal."]}, "run_times": {"this_property": ["r²SCAN single point with electric field gradients (6 atoms, 3,456 k-points): 2.8 min on 4 vCPUs (Intel Xeon).", "r²SCAN single point with electric field gradients on a coarser k-mesh as a check (6 atoms, 1,512 k-points): 22 s on 4 vCPUs (Intel Xeon).", "r²SCAN single point (6 atoms, 864 k-points): 22 s on 4 vCPUs (AMD EPYC).", "Together these used 14 vCPU-minutes."]}}